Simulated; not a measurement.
{"subject": "Diffusion of one In adatom on bare NiSi(010), in the setting Pnma, whose b is the shortest axis", "series": ["Adatoms on bare NiSi(010), in the setting Pnma, whose b is the shortest axis, in which the adatom changes", "In adatoms on bare faces of compounds and semiconductors, in which the substrate changes"], "substrate": "The cell has Ni₄₀Si₄₀ and one adatom, in 10.18 × 11.09 Å at 90°, and is 22.1 Å high. The slab was cut from the bulk crystal, with 5 atomic layers. The lowest 2 are held at the bulk's places. Its lattice constants are r²SCAN+rVV10's. This five-layer slab takes a (1×2) distortion of up to 0.5 Å, which is calculated and not a measured one, and an adsorbate can change it. So a structure in which the slab's atoms have moved far can count some of that gain as binding. The clean slab was relaxed in each semilocal method, also from one random shake, which found nothing lower by over 0.02 eV.", "method": {"r²SCAN+rVV10": "Plane-wave PAW in the DFT code, with a cutoff of 510 eV (the middle of a smooth one), 3 × 3 k-points centred on Γ, Gaussian smearing of 0.15 eV extrapolated to zero, and a dipole correction. Sites and saddles were run without spin, unless a test of each found a lower magnetic state. Each site and saddle is converged to 0.03 eV/Å on DFT's own forces, and each saddle's DFT curvature along its path is negative or nearly zero, unless a doubt says otherwise. Forces had an SCF tolerance of 1e-6 eV an atom, which is looser than the default. Each energy had the default, and the program's search for lower electronic states.", "rev-vdW-DF2": "Converged in the same way in the same cell, with a cutoff of 420 eV. Its points began at r²SCAN+rVV10's, and it had no search of its own for other sites or paths.", "RPBE": "Converged in the same way in the same cell, with a cutoff of 420 eV. Its points began at r²SCAN+rVV10's, and it had no search of its own for other sites or paths.", "search": "The learned potential PET-OMat-S v1.0.0 and then PET-MAD-S v1.6.0, corrected to this case's 46 r²SCAN+rVV10 points, proposed the structures. From 25 unlike places it found 2 sites and traced 5 paths between sites. Exchange with the surface's atoms isn't covered. Every energy here is DFT's, but which sites a saddle joins, and the stability of each point in other directions, rest on that corrected potential.", "left_out": "The energies have no zero-point or thermal part, and no spin–orbit coupling. The cell is neutral, and the surface has no defects but those named."}, "known_errors": ["Against 87 measured barriers on flat faces, mostly of metals, r²SCAN+rVV10's median error is 26% (0.08 eV), more often too high than too low, which misses our mark of 20%. Between cases that share an adatom or a substrate and differ by over 0.1 eV, it has the right order in 169 of 186 pairs, with a mean error of 47% of the mean difference. The measurements have errors too, and those of different laboratories sometimes differ severalfold. Only 9 of them aren't on metals (Ge(001), Si(001), TiO2(110), graphene), and there the median error is 31% (0.09 eV), or 26% in PBEsol.", "Against 26 measured adsorption energies of metal atoms, nearly all on metals, r²SCAN+rVV10's median error is 26% (0.53 eV; always guessing the measured median gives 15%), and it binds too strongly in 21. That misses our mark of 10%.", "A harder search from other starts, begun on another potential, was made for 19 random cases of this sort (4 slower ones, on the less symmetric faces above all, had not ended, and may do worse). It changed 1 of 18 barriers by over 0.03 eV (+0.12 eV), and 3 more had a value in only one of the searches. Rearranged structures are only met by chance, and it met one over 0.1 eV below the usual search's lowest in 4 of those cases. In one its lowest site was 0.1 eV (3%) lower.", "Thicker or wider slabs of this sort weren't tried with an adatom."], "meanings": "An adsorption energy is from the clean slab and the free atom, and is negative where the atom binds. A barrier for hopping is the highest saddle on the lowest route that was found from the adatom's lowest site to a copy of it, less that site's energy. A structure counts as rearranged, and not as a site, if an atom of the slab has left its place, or if the adatom lies over 2 Å below where it would touch the slab from above (by covalent radii).", "doubts": ["Some of these results are doubtful; see the notes after them."], "energies_eV": {"barrier for hopping, in the easiest direction": {"r²SCAN+rVV10": 0.489, "rev-vdW-DF2": 0.43, "RPBE": 0.38}, "barrier for hopping, in any other direction": {"r²SCAN+rVV10": 0.784, "rev-vdW-DF2": 0.578, "RPBE": 0.546}, "adsorption energy": {"r²SCAN+rVV10": -3.461, "rev-vdW-DF2": -3.147, "RPBE": -2.624}}, "agreement_between_methods": ["The barrier for hopping spans 0.109 eV among these 3 methods, or 25% of their mean size.", "The adsorption energy spans 0.837 eV among these 3 methods, or 27% of their mean size.", "They agree on the sign of each energy that more than one of them gives."], "rates_per_second": {"about": "At 25, 100, 250 and 400 °C, for crossing one copy of that saddle from the site that its barrier counts from, by transition-state theory with no tunnelling or recrossing. Every method takes r²SCAN+rVV10's prefactors, which treat the adatom alone, on a held slab, as a quantum harmonic oscillator. The prefactors haven't been checked against measurements, and an error of 0.1 eV in a barrier changes a rate 49-fold at 25 °C and 5.6-fold at 400 °C.", "hopping, in the easiest direction": {"prefactor": "2.2e12, 2.2e12, 2.2e12, 2.2e12 (from vibrations of 2.3, 2.7 and 3.0 THz at the site, and 2.6 and 3.3 THz across the saddle)", "r²SCAN+rVV10": "1.2e4, 5.5e5, 4.3e7, 4.8e8", "rev-vdW-DF2": "1.2e5, 3.5e6, 1.6e8, 1.3e9", "RPBE": "8.4e5, 1.6e7, 4.8e8, 3.2e9", "fastest_over_slowest": "70, 30, 11, 6.5"}, "hopping, in any other direction": {"prefactor": "5.3e12, 5.3e12, 5.3e12, 5.3e12 (from vibrations of 2.3, 2.7 and 3.0 THz at the site, and 1.2 and 3.1 THz across the saddle)", "r²SCAN+rVV10": "3.0e-1, 1.4e2, 1.5e5, 7.1e6", "rev-vdW-DF2": "9.1e2, 8.3e4, 1.4e7, 2.5e8", "RPBE": "3.2e3, 2.2e5, 2.9e7, 4.3e8", "fastest_over_slowest": "1.1e4, 1.6e3, 2.0e2, 61"}}, "routes_in_r²SCAN+rVV10": {"barrier for hopping, in the easiest direction": "On the corrected potential the route has 2 moves, of 3.1 and 3.1 Å, and advances by (5.1, 0.0) Å.", "barrier for hopping, in any other direction": "On the corrected potential the route has 4 moves, of 3.1, 4.6, 3.1 and 4.6 Å, and advances by (-5.1, 11.1) Å."}, "sites_and_saddles_in_r²SCAN+rVV10": {"lowest site": {"nearest_neighbours_A": "1 Ni at 2.64, 1 Si at 2.66, 1 Si at 2.74", "height_over_the_clean_slab's_outermost_atom_A": 1.46, "most_displaced_atom_of_the_slab": "Si, by 0.90 Å, with its neighbours 1 Ni at 2.24, 1 Ni at 2.35, 1 Si at 2.46, 1 Ni at 2.47, 1 Ni at 2.50, 1 In at 2.66 Å", "adatom's_Bader_charge_e": 0.41, "adatom's_Hirshfeld_moment_muB": 0.0, "change_in_the_work_function_eV": -0.19, "atoms_around_the_adatom_A": "In 0.00 0.00 0.00; Ni 1.08 1.94 -1.43; Si 0.24 -2.28 -1.35; Si -2.32 0.45 -1.38; Si -0.44 1.10 -2.93; Ni 1.18 -0.55 -2.89; Si 2.78 0.53 -1.44; Ni -1.33 -1.14 -2.87; Ni -1.43 2.72 -1.53"}, "saddle of the hop in the easiest direction": {"energy_over_the_lowest_site_eV": 0.489, "nearest_neighbours_A": "1 Si at 2.64, 1 Si at 2.65, 1 Ni at 3.15, 1 Ni at 3.20", "height_over_the_clean_slab's_outermost_atom_A": 1.8, "most_displaced_atom_of_the_slab": "Si, by 0.90 Å, with its neighbours 1 Ni at 2.24, 1 Ni at 2.31, 1 Ni at 2.38, 1 Si at 2.43, 1 Ni at 2.45, 1 In at 2.65 Å", "adatom's_Bader_charge_e": 0.37, "adatom's_Hirshfeld_moment_muB": 0.0, "change_in_the_work_function_eV": -0.28, "adatom's_rough_share_of_the_motion_along_the_path": 0.98, "atoms_around_the_adatom_A": "In 0.00 0.00 0.00; Si -1.13 -1.62 -1.75; Si 1.54 1.19 -1.79; Ni -0.22 2.57 -1.82; Ni -0.11 0.06 -3.20; Si 0.77 -2.15 -3.25; Ni 2.42 -0.53 -3.18; Si -1.72 1.69 -3.26; Si -3.60 1.10 -1.77"}, "saddle of the hop in another direction": {"energy_over_the_lowest_site_eV": 0.784, "nearest_neighbours_A": "1 Ni at 2.58, 1 Si at 2.91", "height_over_the_clean_slab's_outermost_atom_A": 2.37, "most_displaced_atom_of_the_slab": "Si, by 0.85 Å", "adatom's_Bader_charge_e": 0.42, "adatom's_Hirshfeld_moment_muB": 0.0, "change_in_the_work_function_eV": -0.28, "adatom's_rough_share_of_the_motion_along_the_path": 0.97, "atoms_around_the_adatom_A": "In 0.00 0.00 0.00; Ni 0.35 0.62 -2.48; Si -0.58 -1.76 -2.25; Ni -2.21 -0.23 -2.39; Ni 2.81 -0.21 -2.42; Si 2.16 2.05 -2.42; Si -0.42 3.09 -2.41; Si 1.28 -1.08 -3.81"}}, "clean_surface": {"work_function_eV": {"r²SCAN+rVV10": 4.83, "rev-vdW-DF2": 4.97, "RPBE": 4.65}, "top_layer's_d_band_centre_from_the_Fermi_level_eV": {"r²SCAN+rVV10": {"Ni": -1.93}}}, "free_atom": {"moment_muB": {"r²SCAN+rVV10": 1.0, "rev-vdW-DF2": 1.0, "RPBE": 1.0}}, "notes_on_the_results": {"doubts": ["At the lowest site an atom far from the adatom has moved by 0.9 Å, so its energy probably depends on the cell's size.", "At the saddle of the hop in the easiest direction an atom far from the adatom has moved by 0.9 Å, so its energy probably depends on the cell's size.", "At the saddle of the hop in another direction an atom far from the adatom has moved by 0.8 Å, so its energy probably depends on the cell's size."]}, "run_times": ["r²SCAN+rVV10 relaxation of a clean slab (80 atoms): 416 s on 16 vCPUs (AMD EPYC).", "search for sites and paths on the learned potential PET-OMat-S v1.0.0 (81 atoms): 235 s on 8 vCPUs (AMD EPYC).", "r²SCAN+rVV10 single points that steer the search in the DFT code, 9 runs (81 atoms): 54 to 506 s each on 16 vCPUs (AMD EPYC, AMD EPYC 9755, Intel Xeon, Intel Xeon 6975P-C).", "search for sites and paths on the learned potential PET-MAD-S v1.6.0, corrected to the DFT points so far, 4 runs (81 atoms): 182 to 777 s each on 8 vCPUs (AMD EPYC).", "r²SCAN+rVV10 points that settle a minimum, and its search for lower states, in the DFT code, 2 runs (81 atoms): 584 to 623 s each on 16 vCPUs (Intel Xeon).", "r²SCAN+rVV10 points that settle a saddle, and its search for lower states, in the DFT code, 4 runs (81 atoms): 818 to 1,540 s each on 16 vCPUs (Intel Xeon).", "r²SCAN+rVV10 single point of a clean slab, with the search for lower states, in the DFT code (80 atoms): 361 s on 16 vCPUs (AMD EPYC).", "r²SCAN+rVV10 states of a free atom in the DFT code (1 atoms): 201 s on 8 vCPUs (AMD EPYC).", "r²SCAN+rVV10 single points for the adatom's vibrations in the DFT code, 3 runs (81 atoms): 343 to 540 s each on 16 vCPUs (AMD EPYC 9755, Intel Xeon).", "rev-vdW-DF2 relaxation of a clean slab, 2 runs (80 atoms): 69 to 359 s each on 16 vCPUs (AMD EPYC).", "rev-vdW-DF2 single point of a clean slab, with the search for lower states, in the DFT code (80 atoms): 268 s on 16 vCPUs (AMD EPYC).", "rev-vdW-DF2 states of a free atom in the DFT code (1 atoms): 131 s on 8 vCPUs (AMD EPYC).", "rev-vdW-DF2 points that settle a minimum, and its search for lower states, in the DFT code, 2 runs (81 atoms): 282 to 433 s each on 16 vCPUs (AMD EPYC, Intel Xeon).", "rev-vdW-DF2 points that settle a saddle, and its search for lower states, in the DFT code, 2 runs (81 atoms): 224 to 251 s each on 16 vCPUs (AMD EPYC).", "RPBE relaxation of a clean slab, 2 runs (80 atoms): 72 to 284 s each on 16 vCPUs (AMD EPYC).", "RPBE single point of a clean slab, with the search for lower states, in the DFT code (80 atoms): 242 s on 16 vCPUs (AMD EPYC).", "RPBE states of a free atom in the DFT code (1 atoms): 86 s on 8 vCPUs (AMD EPYC).", "RPBE points that settle a minimum, and its search for lower states, in the DFT code, 2 runs (81 atoms): 241 to 643 s each on 16 vCPUs (AMD EPYC, Intel Xeon).", "RPBE points that settle a saddle, and its search for lower states, in the DFT code, 2 runs (81 atoms): 224 to 357 s each on 16 vCPUs (AMD EPYC, Intel Xeon)."]}